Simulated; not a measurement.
{"formula": "Pd6Ga2Sb", "space_group": "P-62m", "property": "plasma frequency and Fermi velocity", "method": {"name": "r²SCAN", "program": "The DFT code and BoltzTraP2 26.3.1", "known_error": "In our tests on 28 metals, its plasma frequencies missed the measured ones by 13% in the median and were mostly too high, most of all in the magnets Fe and FeSn, at 1.7 and 2.6 times the measured."}, "notes": ["BoltzTraP2 interpolated the bands from 294 irreducible k-points. The sums over the Fermi surface are at 300 K, without spin–orbit coupling. The plasma frequency is Drude's, unscreened. All electrons are taken to have one mean free path λ, which isn't calculated. Correlations that make electrons heavier are left out."], "structure": {"cell": {"a": 7.005, "c": 3.35}, "sites": [["Pd", "3f", 0.2911, 0, 0], ["Pd", "3g", 0.6125, 0, 0.5], ["Ga", "2c", "1/3", "2/3", 0], ["Sb", "1b", 0, 0, 0.5]], "relaxed_in": "r²SCAN", "starting_structure": "a calculated one from the Alexandria database"}, "values": {"plasma_frequency_eV": 4.98, "rms_fermi_velocity_1e5_m_per_s": 6.52, "resistivity_times_mean_free_path_1e-16_ohm_m2": 13.9, "lowest_plasma_frequency_eV": 4.84, "highest_plasma_frequency_eV": 5.26, "resistivity_times_mean_free_path_along_best_axis_1e-16_ohm_m2": 12.0, "resistivity_times_mean_free_path_along_worst_axis_1e-16_ohm_m2": 15.2}, "ground_state": {"method": "r²SCAN", "program": "dft", "energy_above_hull_meV_per_atom": 54, "magnetic_order": "none"}, "notes_on_the_results": {"notes": ["The plasma frequency is 4.84 eV in the ab plane and 5.26 along c, with a root mean square of 4.98. On their own k-mesh, these sums have 0.35 states per eV and atom at the Fermi level.", "The resistivity times λ is 15.2 × 10⁻¹⁶ Ω m² in the ab plane and 12.0 along c, with a harmonic mean of 13.9."]}, "run_times": {"this_property": ["r²SCAN single point with band energies (9 atoms, 432 k-points, bands at 64 k-points): 33 s on 4 vCPUs (AMD EPYC).", "r²SCAN single point with band energies, 4 runs (9 atoms, 432 k-points): from 15 s (bands at 154 k-points) to 24 s (bands at 320 k-points) on 16 vCPUs (AMD EPYC), summing to 84 s.", "BoltzTraP2, band interpolation and Boltzmann transport, 3 runs (9 atoms, 6 bands): from 8 s (294 irreducible k-points) to 9 s (154 irreducible k-points) on 4 vCPUs (AMD EPYC), summing to 26 s.", "Together these used 26 vCPU-minutes."]}}